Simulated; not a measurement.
{"formula": "CuGa2Se3S", "space_group": "P1", "property": "Bader charges", "method": {"name": "r²SCAN, with Bader's analysis of the density", "program": "our DFT code", "known_error": "In our tests on over 100 crystals, our DFT code's and VASP's mean charges of an element differed by 0.01 e in the median, and by about 0.3 e at most, in perchlorates, where our DFT code's match a calculation with all the electrons."}, "notes": ["A Bader charge is not an oxidation state: in a salt it's usually smaller, and in an alloy it also counts how the atoms share the space.", "Our own script averages the atoms' charges, and gives any maximum of the density on a bond between two like atoms of a non-metal or metalloid to those atoms.", "Electrons between the atoms, as in an electride, count as an atom's unless the density has a maximum there."], "caution": "The crystal's structure or ground state is in some doubt; see the notes after the results.", "values": {"mean_charges_e": {"Cu": 0.53, "Ga": 1.11, "Se": -0.64, "S": -0.84}, "mean_basin_volumes_Å3": {"Cu": 14.3, "Ga": 14.1, "Se": 29.5, "S": 26.8}}, "structure": {"cell": {"a": 5.392, "b": 5.442, "c": 6.544, "alpha": 65.7, "beta": 66.46, "gamma": 89.59}, "sites": [["Cu", "1a", 0, 0, 0], ["Ga", "1a", 0.5161, 0.4889, 0.9956], ["Ga", "1a", 0.7598, 0.2405, 0.4863], ["Se", "1a", 0.1405, 0.6268, 0.2567], ["Se", "1a", 0.3732, 0.3842, 0.7294], ["Se", "1a", 0.9122, 0.8587, 0.7307], ["S", "1a", 0.6324, 0.1139, 0.2434]], "relaxed_in": "r²SCAN", "starting_structure": "a calculated one from the Open Quantum Materials Database"}, "ground_state": {"method": "r²SCAN", "program": "our DFT code", "energy_above_hull_meV_per_atom": 63, "magnetic_order": "ferromagnetic", "kind_of_order_is_decided_in_this_method": false}, "notes_on_the_results": {"notes": ["The remaining notes are on the crystal's structure and ground state.", "The magnetic order is undecided, since the lowest states are too close to rank with confidence. DFT often gives a metal weak moments that the real one lacks, so this one's may not be real."]}, "run_times": {"this_property": ["Our DFT code, r²SCAN single point with Bader charges (7 atoms, 648 k-points, spin-polarised): 2.4 min on 16 vCPUs (AMD EPYC)."]}}